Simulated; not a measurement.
{"formula": "Fe2SiO4", "space_group": "Pmc2_1", "property": "relaxed structure and ground state", "method": {"name": "BLYP", "program": "dft", "in_general": "The crystal is relaxed with density functional theory in a plane-wave PAW code, using BLYP, a GGA functional, with spin. DFT starts from a learned potential's guess (PET-MAD or PET-OMat) where that lies near the starting structure, and from the starting structure too where the guess goes far. A few collinear magnetic orders are tried wherever a moment survives, and the relaxation keeps the starting symmetry unless such an order lowers it. All this is at 0 K, for perfectly ordered crystals, without zero-point energy, spin–orbit coupling, a Hubbard U or long-range dispersion forces.", "caveats": ["The ground state's runs didn't search the filling of the open d or f shell, so a state of lower energy, perhaps with a gap, may have been missed."]}, "caution": "Some of these results are doubtful; see the notes after them.", "structure": {"cell": {"a": 6.068, "b": 4.941, "c": 10.661}, "sites": [["Fe", "2a", 0, 0.221, 0], ["Fe", "2b", 0.5, 0.2749, 0.4366], ["Fe", "4c", 0.2224, 0.2383, 0.7126], ["Si", "2a", 0, 0.3277, 0.3189], ["Si", "2b", 0.5, 0.1818, 0.1246], ["O", "2a", 0, 0.0021, 0.8215], ["O", "2a", 0, 0.4406, 0.1713], ["O", "2b", 0.5, 0.0445, 0.2677], ["O", "2b", 0.5, 0.4866, 0.6231], ["O", "4c", 0.217, 0.4744, 0.3833], ["O", "4c", 0.2853, 0.0313, 0.056]], "relaxed_in": "BLYP", "starting_structure": "a measured one from the Crystallography Open Database", "before_relaxation": {"space_group": "Pnma", "cell": {"a": 10.471, "b": 6.086, "c": 4.818}, "sites": [["Fe", "4a", 0, 0, 0], ["Fe", "4c", 0.22, 0.25, 0.4853], ["Si", "4c", 0.4025, 0.25, 0.9292], ["O", "4c", 0.0471, 0.25, 0.7076], ["O", "4c", 0.4072, 0.25, 0.2687], ["O", "8d", 0.1637, 0.5383, 0.2884]]}}, "values": {"volume_Å3_per_atom": 11.42, "density_g_per_cm3": 4.23, "formation_energy_eV_per_atom": -1.758, "band_gap_eV": 0.0, "magnetic_order": "ferrimagnetic", "net_spin_moment_μB_per_formula_unit": 3.89, "largest_atomic_spin_moment_μB": 3.34}, "measured": ["Measured at 293 K, in space group Pnma: a = 10.471 Å, b = 6.086 Å and c = 4.818 Å (Smyth, American Mineralogist 60, 1092, 1975; COD 9000469). The relaxed volume is 4.1% larger. The relaxed crystal is less symmetric than the measured one: its cell's shape differs by strains of up to 1.6%, and its atoms are displaced by up to 0.19 Å."], "notes_on_the_results": {"notes": ["Relaxed Fe₂SiO₄: space group Pmc2_1, 28 atoms in the primitive cell, 11.42 Å³ per atom, 4.23 g/cm³", "The crystal began in space group Pnma with 28 atoms in the primitive cell, and lost some of that symmetry.", "Neighbours: Fe1 and Fe2 have 6 O at 2.06 to 2.37 Å [FeO₆ octahedron, uneven bonds, angles 67 to 115°]. Fe3 has 6 O at 2.13 to 2.31 Å and 1 Fe at 2.70 Å [FeO₆ octahedron, angles 72 to 114°]. Si1 and Si2 have 4 O at 1.63 to 1.67 Å [SiO₄ tetrahedron, angles 103 to 116°]. O1, O2, O3, O4 and O6 have 1 Si at 1.63 to 1.67 Å and 3 Fe at 2.06 to 2.37 Å. O5 has 1 Si at 1.65 Å and 3 Fe (1 at 2.06, 1 at 2.31 and 1 at 2.36 Å). The shortest Fe–Si distance is 2.78 Å and Si–Si 3.74 Å.", "Formation energy: −1.758 eV per atom, from ferromagnetic bcc Fe (space group Im-3m), Si (space group Fd-3m) and O₂ molecules.", "Magnetism: undecided, since the lowest states are too close to rank with confidence. One has opposed spins and no net moment, and the results here are for another, which is ferrimagnetic, with a net moment of 3.89 μB per formula unit (μ₀M = 0.567 T). Spins are parallel out to 3.37 Å, and opposed in all of the Fe2–Fe3 pairs at 3.39 Å and in none of the Fe1–Fe3 pairs at 3.48 Å. The moments within atomic spheres, whose radii are about 0.4 of each atom's shortest bond and so grow with it, are Fe3 3.34, Fe1 3.34, Fe2 −3.33, O2 0.12, O3 0.04, O1 0.12, O4 0.04, O6 0.08 μB.", "This is the lowest state found from 39 collinear starts. On the structure to which parallel spins first relaxed, rougher runs with fewer k-points give the states these energies in meV per Fe, by the share of Fe–Fe pairs that are opposed: none at 3.06 Å, none at 3.38 Å, all at 3.65 Å, none at 5.58 Å and half at 5.89 Å, −29; none at 3.06 Å, half at 3.38 Å, half at 3.65 Å, all at 5.58 Å and 3/4 at 5.89 Å, −22; this order (none at 3.06 Å, half at 3.38 Å, half at 3.65 Å, all at 5.58 Å and 1/4 at 5.89 Å), −22; none at 3.06 Å, none at 3.38 Å, half at 3.65 Å, all at 5.58 Å and 3/4 at 5.89 Å, −21; parallel, 0; all at 3.06 Å, half at 3.38 Å, half at 3.65 Å, all at 5.58 Å and 1/4 at 5.89 Å, +1.3. With each relaxed and with the full k-points, this state lies 26 meV per Fe below parallel spins. The order that is lowest in the list ends 2.5 meV per Fe above this one. It seems to lack the change of structure that this one has. So that difference may be no coupling of the spins, and the pattern of the opposed spins is in doubt. The list leaves out further states, from −20 up.", "Parallel spins gain 8.3 meV per Fe by a distortion that changes the crystal's symmetry, to which an opposed order led, and the comparison allows for that.", "Band gap (BLYP): none, so it is a metal. The density of states at the Fermi level, averaged over about 0.1 eV, is 0.71 per eV per atom. Its spin polarisation is 21%, in favour of the minority spin. It is on the verge of being a half-metal, and isn't counted as one: the majority spin has a gap of 0.40 eV, with the Fermi level within 0.05 eV of its lower edge."], "on_the_method": {"caveats": ["The order that is lowest in the list ends 2.5 meV per Fe above this one. It seems to lack the change of structure that this one has. So that difference may be no coupling of the spins, and the pattern of the opposed spins is in doubt."]}}, "run_times": {"this_calculation": ["The learned potential PET-OMat, first guess at the structure, which DFT may not use (28 atoms): 15 s on 4 vCPUs (AMD EPYC).", "BLYP single point, 11 runs (28 atoms): from 10 s (60 k-points, light settings) to 89 s (60 k-points, spin-polarised, light settings) on 4 vCPUs (AMD EPYC), summing to 11 min.", "BLYP single point, 39 runs (spin-polarised): from 12 s (28 atoms, 60 k-points, light settings) to 2.7 min (28 atoms, 280 k-points) on 16 vCPUs, summing to 26 min.", "BLYP relaxation, 4 runs (28 atoms, 120 k-points, spin-polarised): from 1.9 min (7 steps) to 6.0 min (6 steps) on 16 vCPUs, summing to 15 min.", "BLYP single point with band energies, 2 runs (28 atoms, 280 k-points, spin-polarised): 81 s (bands at 21 k-points) and 3.2 min (bands at 156 k-points) on 16 vCPUs (AMD EPYC).", "Together these used 13 vCPU-hours."]}}